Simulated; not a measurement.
{"formula": "Cu2CdGeSe4", "space_group": "Pmn2_1", "property": "point defect", "of": {"defect": "Co on Cu's site"}, "method": {"name": "HSE06 supercell at one k-point, with the atoms held where r²SCAN left them after a search in PBEsol, and corrected for its size", "program": "VASP 6.6.1, with our DFT code for the band gap and the permittivities, our DFT code for the step to the valence-band top, and pydefect 0.10.1 for the correction", "known_error": "Twelve levels of V to Ni in five semiconductors, none an oxide or halide, lay 0.2 eV too near the valence band on average and up to 0.75. Any check of this hybrid's levels against measurement, here or in the notes, used r²SCAN's step from the supercell's highest filled level to the valence-band top. None was repeated with the hybrid's own step, which is used here. That step is calculated in our DFT code, and is taken to be the same in VASP."}, "notes": ["Charges from +4 to −2 were calculated, in a supercell of 48 atoms whose images lie 9.6 Å apart. There, at one mean-value k-point, away from Γ, VASP relaxed 36 defect structures with PBEsol, and then, with r²SCAN, the best at each charge that the defect held. A relaxation stops, often at its first step in the second functional, once it is predicted to gain under 4 meV more in the first or 8 meV in the second, and that gain is counted. One that runs out of steps may have up to 50 meV left. The size correction (after Kumagai and Oba) uses a static permittivity of 12.0 to 12.6 by axis, from our DFT code's perturbation theory with r²SCAN. That functional gives this crystal a direct gap of only 0.21 eV, so the permittivity is a rough one, from a coarse k-mesh that avoids the points of high symmetry.", "Where Co has a partly filled d or f shell, its levels are less sure, since its structures and spins come from semilocal functionals, and a hybrid too can misplace such a shell.", "Only the nearest neighbours are listed, so longer bonds may be left out.", "The remaining notes are on the crystal's structure and ground state.", "r²SCAN puts Cu's and Ag's filled d levels too high, so such a compound's gap is typically 0.6 to 1.1 eV too narrow, and can close."], "caution": "Some of these results are doubtful; see the notes after them.", "structure": {"cell": {"a": 8.102, "b": 6.891, "c": 6.62}, "sites": [["Cu", "4b", 0.2486, 0.1723, 0], ["Cd", "2a", 0, 0.3446, 0.4961], ["Ge", "2a", 0, 0.6745, 0.995], ["Se", "2a", 0, 0.3389, 0.8984], ["Se", "2a", 0, 0.7048, 0.3575], ["Se", "4b", 0.2336, 0.8463, 0.8627]], "relaxed_in": "r²SCAN", "starting_structure": "a calculated one from the Open Quantum Materials Database"}, "values": {"host_band_gap_eV": 0.94, "stable_charges": [1, 0], "transition_levels": [{"charges": "+1/0", "above_valence_band_eV": 0.88, "below_conduction_band_eV": 0.06}]}, "ground_state": {"method": "r²SCAN", "program": "our DFT code", "energy_above_hull_meV_per_atom": 6, "magnetic_order": "none"}, "notes_on_the_results": {"notes": ["VASP then ran HSE06 on five of the defect's structures and on the perfect cell, with the atoms held. Those are the states that were stable in r²SCAN or might become so, with any other spin that lay lowest in PBEsol but that neither of the two could hold, and the hybrid hasn't tested any other charge. The valence-band top is the perfect cell's highest level, moved by HSE06's own step from its k-point to the true top, and the gap of 0.9 eV is HSE06's by our DFT code. The step from the perfect cell's highest filled level to the valence-band top is 0.26 eV, by two HSE06 runs in our DFT code on r²SCAN's structures: the perfect supercell at its one k-point, and the crystal's own cell on a k-mesh. Having only one k-point shifts that level, usually downwards through the exact exchange, and counting the step from it cancels that error.", "As the Fermi level rises through the gap, the defect's charge goes from +1 to 0. (+1/0) lies 0.88 eV above the valence-band top and 0.06 eV below the conduction-band bottom. No negative state was found to be stable in the gap.", "Counting from the valence-band top, the study from r²SCAN's energies, in the same gap, has (+1/0) at 0.75 eV.", "At a charge of +1, with three unpaired electrons and 91% of the atoms' spin on one Co, it has 4 Se at 2.40 to 2.44 Å, where Cu had 4 Se at 2.40 to 2.43 Å. At a charge of 0, with two unpaired electrons and 96% of the atoms' spin on one Co, it has 4 Se at 2.38 to 2.41 Å, where Cu had 4 Se at 2.40 to 2.43 Å.", "In HSE06 some of the charge is in a band at a charge of +4, +2 and −2, so those are left out.", "Another form of this crystal is 3 meV per atom lower, so this one may be unstable to a distortion that this supercell can't hold."]}, "run_times": {"this_property": ["Our DFT code, r²SCAN single point (16 atoms, 36 k-points): 26 s on 4 vCPUs (AMD EPYC).", "Our DFT code, HSE06 single point, 2 runs (16 atoms, 54 k-points): 4.3 to 4.7 min each on 16 vCPUs (AMD EPYC).", "Our DFT code, HSE06 single point with band energies (16 atoms, 54 k-points, bands at 4 k-points): 7.3 min on 16 vCPUs (AMD EPYC).", "Our DFT code, r²SCAN single point with band energies (16 atoms, 54 k-points, bands at 4 k-points): 33 s on 4 vCPUs (AMD EPYC).", "Our DFT code, r²SCAN DFPT permittivity and Born charges with their ground state (16 atoms, 36 k-points): 11 min on 16 vCPUs (AMD EPYC).", "Our DFT code, r²SCAN DFPT Γ-point phonons with their ground state (16 atoms, 36 k-points): 98 min on 16 vCPUs (AMD EPYC).", "pydefect, finite-size charge corrections, 41 runs: 2 to 3 s each on 4 vCPUs, summing to 97 s.", "Our DFT code, HSE06 single point of the perfect supercell for the step to the valence-band top (48 atoms, 1 k-point): 31 s on 16 vCPUs (Intel Xeon).", "Our DFT code, HSE06 single point with band edges for the step to the valence-band top (16 atoms, 48 k-points): 67 s on 16 vCPUs (Intel Xeon).", "Its runs, timed or not, include those on the perfect crystal, and the semilocal search for the defect's structures."]}}